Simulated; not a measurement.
{"formula": "Pt2AlSi", "space_group": "P4mm", "property": "plasma frequency and Fermi velocity", "method": {"name": "r²SCAN", "program": "The DFT code and BoltzTraP2 26.3.1", "known_error": "In our tests on 28 metals, its plasma frequencies missed the measured ones by 13% in the median and were mostly too high, most of all in the magnets Fe and FeSn, at 1.7 and 2.6 times the measured."}, "notes": ["BoltzTraP2 interpolated the bands from 320 irreducible k-points. The sums over the Fermi surface are at 300 K, without spin–orbit coupling. The plasma frequency is Drude's, unscreened. All electrons are taken to have one mean free path λ, which isn't calculated. Correlations that make electrons heavier are left out."], "values": {"plasma_frequency_eV": 5.5, "rms_fermi_velocity_1e5_m_per_s": 7.21, "resistivity_times_mean_free_path_1e-16_ohm_m2": 13.5, "lowest_plasma_frequency_eV": 5.17, "highest_plasma_frequency_eV": 5.65, "resistivity_times_mean_free_path_along_best_axis_1e-16_ohm_m2": 12.8, "resistivity_times_mean_free_path_along_worst_axis_1e-16_ohm_m2": 15.4}, "structure": {"cell": {"a": 3.392, "c": 5.124}, "sites": [["Pt", "1a", 0, 0, 0], ["Pt", "1b", 0.5, 0.5, 0.3535], ["Al", "1a", 0, 0, 0.5211], ["Si", "1b", 0.5, 0.5, 0.8428]], "relaxed_in": "r²SCAN", "starting_structure": "a calculated one from the Alexandria database"}, "ground_state": {"method": "r²SCAN", "program": "dft", "energy_above_hull_meV_per_atom": 102, "magnetic_order": "none"}, "notes_on_the_results": {"notes": ["The plasma frequency is 5.65 eV in the ab plane and 5.17 along c, with a root mean square of 5.50. On their own k-mesh, these sums have 0.33 states per eV and atom at the Fermi level.", "The resistivity times λ is 12.8 × 10⁻¹⁶ Ω m² in the ab plane and 15.4 along c, with a harmonic mean of 13.5."]}, "run_times": {"this_property": ["r²SCAN single point with band energies, 3 runs (4 atoms, 720 k-points): from 8 s (bands at 126 k-points) to 13 s (bands at 320 k-points) on 4 vCPUs (AMD EPYC), summing to 32 s.", "BoltzTraP2, band interpolation and Boltzmann transport, 2 runs (4 atoms, 2 bands): 7 s (126 irreducible k-points) and 7 s (320 irreducible k-points) on 4 vCPUs (Intel Xeon).", "Together these used 3.1 vCPU-minutes."]}}